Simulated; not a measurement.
{"subject": "Diffusion of Ni along the coincidence interface of Cu(111) with two sheets of graphene", "series": ["Solutes and the host's own atoms diffusing along the coincidence interface of Cu(111) with two sheets of graphene, in which the moving element changes", "Diffusion of Ni along interfaces of Cu (fcc), in which the liner or cap changes"], "method": "Plane-wave PAW r²SCAN+rVV10, at a cutoff of 480 eV, with no spin–orbit coupling, zero-point energy, tunnelling or entropy. The periodic cell has 136 sites and one defect, 8.7 Å from its images. Its size is fixed, as are the atoms at its second interface, 15.5 Å away through the Cu and 6.6 Å on the other side. The sheets were kept from sliding as a whole. The perfect crystal's cell has 108 sites, and meshes that are about as dense. A learned potential proposed the defect's forms and the hops between them, some of several atoms at once, from 4.5 Å into the Cu, where heights are negative, to 1.0 Å beyond the interface. The guest wasn't tried on the sites of the C or inside that, where it may lie lower. An optimiser of ours then relaxed on r²SCAN+rVV10's forces the forms that might be lowest, and the forms and saddles of the lowest routes, aiming at 0.03 eV/Å, on 6 k-points and with a Gaussian smearing of 0.25 eV. Hops in which atoms pass from site to site in a ring round the cell were left out. Each relaxed hop was traced from end to end, in steps that move no atom by more than about 1 Å, so a short one may have no points but its ends and its top. No frequencies were calculated. Each energy is a single point on 36 k-points, with a search for lower electronic states, extrapolated from a smearing of 0.15 eV. There the program solves a few k-points and interpolates to the rest, and the search's trials take a coarser mesh. The other methods are such single points on r²SCAN+rVV10's deciding structures, on 36 k-points, scaled to their own volume of Cu: rev-vdW-DF2 (390 eV, lengths × 1.0138) and RPBE+D4 (390 eV, lengths × 0.998). Lengths, charges and moments are r²SCAN+rVV10's. A route is a chain of hops that carries Ni on without end, at least partly along the named direction, and its migration barrier is its highest point over that defect's lowest form. A guest and its vacancy or extra atom travel together, within about half the cell's width, so routes on which they part are left out. Each activation energy counts from the lowest state in its own cell, so where the interface binds the mover it can have a higher one than the crystal and still carry more. An activation energy adds the cost of forming that defect from the lowest state of Ni in the same cell, with the host's atoms taken from or given to the perfect crystal.", "known_errors": "In random cases without a gap, a second search, twice as hard and on another potential, changed the easiest direction's value by 0.03 eV on average (2% of the mean value), and by over 0.1 eV in 4 of 32, and the other direction's by 0.02 eV on average (1% of the mean value), and by over 0.1 eV in 3 of 32. In tests, mostly of metals' grain boundaries, a new search in a cell of about twice the area changed the easiest direction's value by 0.15 eV on average (8% of the mean value), and by over 0.1 eV in 7 of 12, and the other direction's by 0.13 eV on average (6% of the mean value), and by over 0.1 eV in 3 of 11. One ordered boundary or interface at 0 K isn't a real one, which is more disordered and has many routes.", "lab_check": "This sort missed its lab check, of activation energies along wires' interfaces. Differences between liners or caps were off by 0.39 eV, or 128% of their measured size. Real liners and caps are often amorphous, and ours are crystals.", "clean_interface": {"method": "r²SCAN+rVV10", "surface_cells_of_wire_and_partner": [12, 13], "angle_between_their_shortest_lattice_vectors_deg": 16.1, "wire_strain_percent": 0, "partner_principal_strains_percent": [-1.5, -1.5], "wire_thickness_A": 15.5, "partner_thickness_A": 6.6, "wire_atoms_in_a_full_layer": 12, "wire_atoms_added_at_the_interface": 0, "wires_outer_layers": [{"atoms": 12, "spacing_from_the_partners_first_layer_A": 3.26}], "pairs_across_the_interface": {"Cu-C": {"shortest_A": 3.28}}, "work_of_separation_J_m2": 0.49, "work_of_parting_one_layer_within_the_wire_J_m2": 3.25, "found_by": "learned potentials' searches over translations and the number of the wire's atoms, with the lowest forms relaxed in r²SCAN+rVV10. The orientation and termination were chosen, and the interface was kept sharp."}, "doubts": ["Some of these results are doubtful; see the notes after them."], "in_the_perfect_crystal": [{"defect": "Ni on a site", "searched": {"PET-MAD": {"starts": 5, "forms": 1}, "r²SCAN+rVV10": {"forms": 1}}, "forms": [{"form": "A", "Ni": {"neighbours_A": {"Cu": [2.5, 2.5, 2.5, 2.5, 2.5, 2.5, 2.5, 2.51, 2.51, 2.51, 2.51, 2.51]}, "next_atom_beyond_those_A": 3.56, "Voronoi_volume_A3": 11.1, "from_the_nearest_Cu_site_A": 0.0, "Bader_charge_e": -0.08, "moment_muB": -0.0}, "over_the_lowest_form_eV": {"r²SCAN+rVV10": 0.0}}], "lowest_form_over_the_lowest_state_of_Ni_here_eV": {"r²SCAN+rVV10": 0.0, "rev-vdW-DF2": 0.0, "RPBE+D4": 0.0}}, {"defect": "Ni in place of Cu, with one Cu vacancy", "searched": {"PET-MAD": {"starts": 20, "forms": 6, "paths": 9}, "r²SCAN+rVV10": {"forms": 6, "paths": 2}}, "forms": [{"form": "A", "Ni": {"neighbours_A": {"Cu": [2.49, 2.5, 2.5, 2.5, 2.5, 2.5, 2.5, 2.5, 2.51, 2.51, 2.51, 2.51]}, "next_atom_beyond_those_A": 3.55, "Voronoi_volume_A3": 11.1, "from_the_nearest_Cu_site_A": 0.01, "Bader_charge_e": -0.09, "moment_muB": -0.0}, "emptiest_Cu_site_before_it_was_emptied": {"neighbours_A": {"Cu": [2.52, 2.52, 2.52, 2.52, 2.52, 2.52, 2.52, 2.52, 2.52, 2.52, 2.52, 2.52]}, "next_atom_beyond_those_A": 3.56, "Voronoi_volume_A3": 11.3}, "nearest_atom_to_that_site_now_A": 2.48, "Ni_to_that_A": 3.55, "over_the_lowest_form_eV": {"r²SCAN+rVV10": 0.0}}, {"form": "B", "Ni": {"neighbours_A": {"Cu": [2.5, 2.5, 2.5, 2.5, 2.5, 2.5, 2.51, 2.51, 2.51, 2.51, 2.51, 2.53]}, "next_atom_beyond_those_A": 3.56, "Voronoi_volume_A3": 11.1, "from_the_nearest_Cu_site_A": 0.0, "Bader_charge_e": -0.08, "moment_muB": -0.0}, "emptiest_Cu_site_before_it_was_emptied": {"neighbours_A": {"Cu": [2.52, 2.52, 2.52, 2.52, 2.52, 2.52, 2.52, 2.52, 2.52, 2.52, 2.52, 2.52]}, "next_atom_beyond_those_A": 3.56, "Voronoi_volume_A3": 11.3}, "nearest_atom_to_that_site_now_A": 2.48, "Ni_to_that_A": 5.03, "over_the_lowest_form_eV": {"r²SCAN+rVV10": 0.04}}, {"form": "C", "Ni": {"neighbours_A": {"Cu": [2.47, 2.47, 2.48, 2.48, 2.5, 2.5, 2.5, 2.5, 2.5, 2.5, 2.51]}, "next_atom_beyond_those_A": 3.53, "Voronoi_volume_A3": 11.8, "from_the_nearest_Cu_site_A": 0.01, "Bader_charge_e": -0.08, "moment_muB": -0.0}, "emptiest_Cu_site_before_it_was_emptied": {"neighbours_A": {"Cu": [2.52, 2.52, 2.52, 2.52, 2.52, 2.52, 2.52, 2.52, 2.52, 2.52, 2.52, 2.52]}, "next_atom_beyond_those_A": 3.56, "Voronoi_volume_A3": 11.3}, "nearest_atom_to_that_site_now_A": 2.47, "Ni_to_that_A": 2.51, "over_the_lowest_form_eV": {"r²SCAN+rVV10": 0.09}}], "lowest_form_over_the_lowest_state_of_Ni_here_eV": {"r²SCAN+rVV10": 1.24, "rev-vdW-DF2": 1.1, "RPBE+D4": 1.68}, "main_hops": [{"hop": 1, "between_forms": ["C", "C"], "atoms_that_move_A": [["Ni", 2.51]], "Ni_at_the_top": {"neighbours_A": {"Cu": [2.32, 2.32, 2.32, 2.32, 2.68, 2.69, 2.69, 2.69]}, "next_atom_beyond_those_A": 3.28, "Voronoi_volume_A3": 14.0, "Bader_charge_e": 0.02, "moment_muB": 0.0}, "top_over_its_two_ends_eV": {"r²SCAN+rVV10": [1.08, 1.08]}, "top_over_the_lowest_form_eV": {"r²SCAN+rVV10": 1.17}}], "lowest_route_in_any_direction": {"hops_in_a_repeat": 5, "repeat_A": 2.52, "highest_hop": 1, "migration_barrier_eV": {"r²SCAN+rVV10": 1.17, "rev-vdW-DF2": 1.04, "RPBE+D4": 1.04}}}, {"defect": "Ni as an interstitial, or on a site beside an interstitial Cu atom", "not_calculated": "The learned potential put this defect's forms, and any routes that it found, over 1 eV above another's."}], "at_the_interface": [{"defect": "Ni on a site", "searched": {"PET-MAD": {"starts": 24, "forms": 8}, "r²SCAN+rVV10": {"forms": 5}}, "forms": [{"form": "A", "Ni": {"height_A": -3.65, "neighbours_A": {"Cu": [2.48, 2.48, 2.48, 2.5, 2.5, 2.51, 2.51, 2.51, 2.51, 2.51, 2.51, 2.51]}, "next_atom_beyond_those_A": 3.54, "Voronoi_volume_A3": 11.0, "from_the_nearest_Cu_site_A": 0.01, "Bader_charge_e": -0.06, "moment_muB": -0.0}, "over_the_lowest_form_eV": {"r²SCAN+rVV10": 0.0}}], "lowest_form_over_the_lowest_state_of_Ni_here_eV": {"r²SCAN+rVV10": 0.0, "rev-vdW-DF2": 0.0, "RPBE+D4": 0.0}}, {"defect": "Ni in place of Cu, with one Cu vacancy", "searched": {"PET-MAD": {"starts": 216, "forms": 184, "paths": 257}, "r²SCAN+rVV10": {"forms": 57, "paths": 26, "further_tops_looked_at": 1}}, "forms": [{"form": "A", "Ni": {"height_A": -3.65, "neighbours_A": {"Cu": [2.45, 2.45, 2.48, 2.49, 2.5, 2.5, 2.5, 2.51, 2.51, 2.51, 2.52, 2.52]}, "next_atom_beyond_those_A": 3.55, "Voronoi_volume_A3": 11.0, "from_the_nearest_Cu_site_A": 0.01, "Bader_charge_e": -0.07, "moment_muB": -0.0}, "emptiest_Cu_site_before_it_was_emptied": {"height_A": -1.63, "neighbours_A": {"Cu": [2.5, 2.5, 2.5, 2.52, 2.52, 2.52, 2.52, 2.52, 2.52]}, "next_atom_beyond_those_A": 3.43, "Voronoi_volume_A3": 14.2}, "nearest_atom_to_that_site_now_A": 2.44, "Ni_to_that_A": 3.54, "over_the_lowest_form_eV": {"r²SCAN+rVV10": 0.0}}, {"form": "B", "Ni": {"height_A": -3.66, "neighbours_A": {"Cu": [2.45, 2.48, 2.48, 2.49, 2.5, 2.5, 2.5, 2.5, 2.52, 2.52, 2.52, 2.52]}, "next_atom_beyond_those_A": 3.53, "Voronoi_volume_A3": 11.0, "from_the_nearest_Cu_site_A": 0.02, "Bader_charge_e": -0.06, "moment_muB": -0.0}, "emptiest_Cu_site_before_it_was_emptied": {"height_A": -1.63, "neighbours_A": {"Cu": [2.5, 2.5, 2.5, 2.52, 2.52, 2.52, 2.52, 2.52, 2.52]}, "next_atom_beyond_those_A": 3.43, "Voronoi_volume_A3": 14.2}, "nearest_atom_to_that_site_now_A": 2.45, "Ni_to_that_A": 4.33, "over_the_lowest_form_eV": {"r²SCAN+rVV10": 0.02}}, {"form": "C", "Ni": {"height_A": -3.63, "neighbours_A": {"Cu": [2.44, 2.44, 2.47, 2.47, 2.5, 2.5, 2.51, 2.51, 2.51, 2.51, 2.52]}, "next_atom_beyond_those_A": 3.53, "Voronoi_volume_A3": 11.7, "from_the_nearest_Cu_site_A": 0.03, "Bader_charge_e": -0.07, "moment_muB": -0.0}, "emptiest_Cu_site_before_it_was_emptied": {"height_A": -1.63, "neighbours_A": {"Cu": [2.5, 2.5, 2.5, 2.51, 2.52, 2.52, 2.52, 2.52, 2.52]}, "next_atom_beyond_those_A": 3.35, "Voronoi_volume_A3": 14.2}, "nearest_atom_to_that_site_now_A": 2.42, "Ni_to_that_A": 2.47, "over_the_lowest_form_eV": {"r²SCAN+rVV10": 0.09}}, {"form": "D", "Ni": {"height_A": -3.64, "neighbours_A": {"Cu": [2.44, 2.44, 2.47, 2.47, 2.5, 2.5, 2.5, 2.51, 2.51, 2.51, 2.52]}, "next_atom_beyond_those_A": 3.53, "Voronoi_volume_A3": 11.7, "from_the_nearest_Cu_site_A": 0.02, "Bader_charge_e": -0.07, "moment_muB": 0.0}, "emptiest_Cu_site_before_it_was_emptied": {"height_A": -1.63, "neighbours_A": {"Cu": [2.5, 2.5, 2.5, 2.52, 2.52, 2.52, 2.52, 2.52, 2.52]}, "next_atom_beyond_those_A": 3.28, "Voronoi_volume_A3": 14.2}, "nearest_atom_to_that_site_now_A": 2.42, "Ni_to_that_A": 2.48, "over_the_lowest_form_eV": {"r²SCAN+rVV10": 0.09}}, {"form": "E", "Ni": {"height_A": -1.75, "neighbours_A": {"Cu": [2.4, 2.4, 2.46, 2.46, 2.5, 2.5, 2.5, 2.5]}, "next_atom_beyond_those_A": 3.38, "Voronoi_volume_A3": 14.6, "from_the_nearest_Cu_site_A": 0.12, "Bader_charge_e": -0.09, "moment_muB": 0.0}, "emptiest_Cu_site_before_it_was_emptied": {"height_A": -3.66, "neighbours_A": {"Cu": [2.5, 2.5, 2.5, 2.51, 2.51, 2.51, 2.52, 2.52, 2.52, 2.52, 2.52, 2.52]}, "next_atom_beyond_those_A": 3.55, "Voronoi_volume_A3": 11.2}, "nearest_atom_to_that_site_now_A": 2.4, "Ni_to_that_A": 2.4, "over_the_lowest_form_eV": {"r²SCAN+rVV10": 0.44}}], "lowest_form_over_the_lowest_state_of_Ni_here_eV": {"r²SCAN+rVV10": 0.92, "rev-vdW-DF2": 0.81, "RPBE+D4": 1.13}, "main_hops": [{"hop": 1, "between_forms": ["one that isn't listed", "one that isn't listed"], "atoms_that_move_A": [["Cu", 2.37]], "Cu_at_the_top": {"height_A": -2.61, "neighbours_A": {"Ni": [2.32], "Cu": [2.33, 2.34, 2.35, 2.68, 2.69, 2.7, 2.72]}, "next_atom_beyond_those_A": 3.24, "Voronoi_volume_A3": 15.0, "Bader_charge_e": 0.04, "moment_muB": -0.0}, "top_over_the_lowest_form_eV": {"r²SCAN+rVV10": 0.92}}, {"hop": 2, "between_forms": ["one that isn't listed", "one that isn't listed"], "atoms_that_move_A": [["Ni", 2.37]], "Ni_at_the_top": {"height_A": -2.56, "neighbours_A": {"Cu": [2.33, 2.33, 2.33, 2.33, 2.65, 2.66, 2.7, 2.71]}, "next_atom_beyond_those_A": 3.22, "Voronoi_volume_A3": 14.9, "Bader_charge_e": -0.03, "moment_muB": 0.0}, "top_over_the_lowest_form_eV": {"r²SCAN+rVV10": 0.92}}, {"hop": 3, "between_forms": ["E", "D"], "atoms_that_move_A": [["Ni", 2.38]], "Ni_at_the_top": {"height_A": -2.56, "neighbours_A": {"Cu": [2.33, 2.33, 2.33, 2.33, 2.65, 2.66, 2.71, 2.71]}, "next_atom_beyond_those_A": 3.22, "Voronoi_volume_A3": 14.9, "Bader_charge_e": -0.03, "moment_muB": 0.0}, "top_over_its_two_ends_eV": {"r²SCAN+rVV10": [0.49, 0.84]}, "top_over_the_lowest_form_eV": {"r²SCAN+rVV10": 0.93}}, {"hop": 4, "between_forms": ["one that isn't listed", "one that isn't listed"], "atoms_that_move_A": [["Ni", 2.38]], "Ni_at_the_top": {"height_A": -2.56, "neighbours_A": {"Cu": [2.33, 2.33, 2.33, 2.33, 2.65, 2.66, 2.7, 2.71]}, "next_atom_beyond_those_A": 3.22, "Voronoi_volume_A3": 14.9, "Bader_charge_e": -0.03, "moment_muB": 0.0}, "top_over_the_lowest_form_eV": {"r²SCAN+rVV10": 0.93}}], "lowest_route_along_[-101]": {"hops_in_a_repeat": 33, "repeat_A": {"[-101]": 7.56, "[1-21]": 4.36}, "highest_hop": 4, "migration_barrier_eV": {"r²SCAN+rVV10": 0.93, "rev-vdW-DF2": 0.85, "RPBE+D4": 0.89}}, "lowest_route_along_[1-21]": {"hops_in_a_repeat": 33, "repeat_A": {"[-101]": 7.56, "[1-21]": 4.36}, "highest_hop": 4, "migration_barrier_eV": {"r²SCAN+rVV10": 0.93, "rev-vdW-DF2": 0.85, "RPBE+D4": 0.89}}}, {"defect": "Ni as an interstitial, or on a site beside an interstitial Cu atom", "searched": {"PET-MAD": {"starts": 151, "forms": 52, "paths": 637}, "r²SCAN+rVV10": {"forms": 13, "paths": 3, "further_tops_looked_at": 13}}, "forms": [{"form": "A", "Ni": {"height_A": 0.1, "neighbours_A": {"C": [2.17, 2.17, 2.17, 2.17, 2.17, 2.18], "Cu": [2.34, 2.34, 2.35]}, "next_atom_beyond_those_A": 3.22, "Voronoi_volume_A3": 11.7, "from_the_nearest_Cu_site_A": 2.25, "Bader_charge_e": 0.24, "moment_muB": 0.0}, "over_the_lowest_form_eV": {"r²SCAN+rVV10": 0.0}}, {"form": "B", "Ni": {"height_A": 0.11, "neighbours_A": {"C": [2.13, 2.14, 2.16, 2.18, 2.2, 2.21], "Cu": [2.29, 2.36, 2.41]}, "next_atom_beyond_those_A": 3.16, "Voronoi_volume_A3": 11.8, "from_the_nearest_Cu_site_A": 2.09, "Bader_charge_e": 0.24, "moment_muB": 0.0}, "over_the_lowest_form_eV": {"r²SCAN+rVV10": 0.06}}, {"form": "C", "Ni": {"height_A": -0.02, "neighbours_A": {"C": [1.92, 2.23, 2.26, 2.37], "Cu": [2.29, 2.29, 2.33]}, "next_atom_beyond_those_A": 2.9, "Voronoi_volume_A3": 13.0, "from_the_nearest_Cu_site_A": 2.12, "Bader_charge_e": 0.19, "moment_muB": -0.0}, "over_the_lowest_form_eV": {"r²SCAN+rVV10": 0.35}}], "lowest_form_over_the_lowest_state_of_Ni_here_eV": {"r²SCAN+rVV10": 0.8, "rev-vdW-DF2": 0.76, "RPBE+D4": 1.34}, "main_hops": [{"hop": 1, "between_forms": ["one that isn't listed", "one that isn't listed"], "atoms_that_move_A": [["Ni", 1.44]], "Ni_at_the_top": {"height_A": -0.02, "neighbours_A": {"C": [1.91, 2.26, 2.28, 2.3], "Cu": [2.3, 2.31, 2.31]}, "next_atom_beyond_those_A": 2.97, "Voronoi_volume_A3": 13.0, "Bader_charge_e": 0.19, "moment_muB": -0.0}, "top": "Its higher end, as no barrier was found between the two.", "top_over_the_lowest_form_eV": {"r²SCAN+rVV10": 0.32}}, {"hop": 2, "between_forms": ["B", "one that isn't listed"], "atoms_that_move_A": [["Ni", 2.27]], "Ni_at_the_top": {"height_A": -0.04, "neighbours_A": {"C": [1.99, 2.0]}, "next_atom_beyond_those_A": 2.29, "Voronoi_volume_A3": 13.0, "Bader_charge_e": 0.18, "moment_muB": -0.0}, "top_over_the_lowest_form_eV": {"r²SCAN+rVV10": 0.33}}, {"hop": 3, "between_forms": ["B", "C"], "atoms_that_move_A": [["Ni", 1.31]], "Ni_at_the_top": {"height_A": -0.02, "neighbours_A": {"C": [1.92, 2.23, 2.26, 2.37], "Cu": [2.29, 2.29, 2.33]}, "next_atom_beyond_those_A": 2.9, "Voronoi_volume_A3": 13.0, "Bader_charge_e": 0.19, "moment_muB": -0.0}, "top": "Its higher end, as no barrier was found between the two.", "top_over_its_two_ends_eV": {"r²SCAN+rVV10": [0.29, 0.0]}, "top_over_the_lowest_form_eV": {"r²SCAN+rVV10": 0.35}}], "lowest_route_along_[-101]": {"hops_in_a_repeat": 6, "repeat_A": {"[-101]": 7.55, "[1-21]": 4.36}, "highest_hop": 3, "migration_barrier_eV": {"r²SCAN+rVV10": 0.35, "rev-vdW-DF2": 0.29}}, "lowest_route_along_[1-21]": {"hops_in_a_repeat": 6, "repeat_A": {"[-101]": 7.55, "[1-21]": 4.36}, "highest_hop": 3, "migration_barrier_eV": {"r²SCAN+rVV10": 0.35, "rev-vdW-DF2": 0.29}}}], "result": {"in the perfect crystal": {"carried_in_r²SCAN+rVV10_by": "Ni in place of Cu, with one Cu vacancy", "activation_energy_eV": {"r²SCAN+rVV10": 2.41, "rev-vdW-DF2": 2.14, "RPBE+D4": 2.73}}, "along [-101]": {"carried_in_r²SCAN+rVV10_by": "Ni as an interstitial, or on a site beside an interstitial Cu atom", "activation_energy_eV": {"r²SCAN+rVV10": 1.15, "rev-vdW-DF2": 1.05}}, "along [1-21]": {"carried_in_r²SCAN+rVV10_by": "Ni as an interstitial, or on a site beside an interstitial Cu atom", "activation_energy_eV": {"r²SCAN+rVV10": 1.15, "rev-vdW-DF2": 1.05}}, "segregation_energy_eV_negative_if_bound": {"r²SCAN+rVV10": 0.02, "rev-vdW-DF2": 0.01, "RPBE+D4": 0.05}, "easiest_top_over_the_lowest_state_in_the_perfect_crystal_eV": {"r²SCAN+rVV10": 1.17, "rev-vdW-DF2": 1.07}, "easiest_direction_less_the_perfect_crystal_eV": {"r²SCAN+rVV10": -1.26, "rev-vdW-DF2": -1.09}, "agreement": "The methods agree on the sign. In r²SCAN+rVV10 and rev-vdW-DF2 the activation energy is lower along the interface. They span 0.17 eV, or 13% of the largest.", "with_the_segregation_energy_counted": {"about": "That difference plus the segregation energy is the change in the activation energy of the flux of Ni, while it's dilute and in equilibrium with the perfect crystal. A strongly bound one soon fills its sites, and then gains less.", "easiest_direction_less_the_perfect_crystal_eV": {"r²SCAN+rVV10": -1.24, "rev-vdW-DF2": -1.07}, "agreement": "The methods agree on the sign. In r²SCAN+rVV10 and rev-vdW-DF2 that flux has a lower activation energy along the interface. They span 0.17 eV, or 14% of the largest."}, "log10_rates": {"about": "The common logarithm of (kT/h) exp(−E/kT), per second, with that activation energy as E. The prefactor is assumed, and entropies and correlation are left out, so it may be off by a few powers of ten.", "at_100_C": {"easiest direction": {"r²SCAN+rVV10": -2.6, "rev-vdW-DF2": -1.3, "spread": 1.3}, "perfect crystal": {"r²SCAN+rVV10": -19.7, "rev-vdW-DF2": -16.0, "RPBE+D4": -24.0, "spread": 8.0}}, "at_400_C": {"easiest direction": {"r²SCAN+rVV10": 4.5, "rev-vdW-DF2": 5.3, "spread": 0.8}, "perfect crystal": {"r²SCAN+rVV10": -4.9, "rev-vdW-DF2": -2.9, "RPBE+D4": -7.3, "spread": 4.4}}}}, "structures": {"of": "Ni as an interstitial, or on a site beside an interstitial Cu atom, at the interface, relaxed in r²SCAN+rVV10", "cell_A": [[7.5521, 4.3602, 0.0], [-7.5521, 4.3602, 0.0], [0.0, 0.0, 22.0995]], "interface_at_z_A": 11.05, "symbols": "C C C C C C C C C C C C C C C C C C C C C C C C C C Cu Cu Cu Cu Cu Cu Cu Cu Cu Cu Cu Cu C C C C C C C C C C C C C C C C C C C C C C C C C C Cu Cu Cu Cu Cu Cu Cu Cu Cu Cu Cu Cu Cu Cu Cu Cu Cu Cu Cu Cu Cu Cu Cu Cu Cu Cu Cu Cu Cu Cu Cu Cu Cu Cu Cu Cu Cu Cu Cu Cu Cu Cu Cu Cu Cu Cu Cu Cu Cu Cu Cu Cu Cu Cu Cu Cu Cu Cu Cu Cu Cu Cu Cu Cu Cu Cu Cu Cu Cu Cu Cu Cu Ni", "lowest_form_A": [[5.22, 5.0, 16.0], [4.83, 3.66, 16.0], [2.9, 5.67, 15.99], [2.51, 4.33, 15.99], [3.48, 3.32, 15.99], [3.09, 1.98, 15.99], [0.57, 6.34, 15.98], [0.19, 5.0, 15.98], [1.15, 3.99, 15.98], [0.77, 2.65, 15.99], [1.73, 1.64, 15.99], [1.35, 0.3, 15.99], [5.8, 2.65, 15.99], [5.41, 1.31, 15.99], [6.38, 0.3, 15.98], [6.0, -1.04, 15.99], [6.96, -2.05, 15.99], [6.58, -3.39, 16.0], [7.54, 4.33, 15.99], [7.16, 2.98, 15.99], [4.06, 0.97, 15.99], [3.67, -0.37, 15.99], [4.64, -1.38, 15.99], [4.25, 6.0, 16.0], [2.32, -0.7, 15.99], [1.93, 6.67, 15.99], [3.96, 5.72, 19.25], [2.7, -0.82, 19.25], [0.18, 7.9, 19.25], [6.48, -3.0, 19.25], [5.22, -0.82, 19.25], [1.45, 1.36, 19.25], [0.19, 3.54, 19.26], [6.48, 1.36, 19.26], [3.96, 1.36, 19.25], [2.7, 3.54, 19.25], [1.44, 5.73, 19.26], [5.22, 3.54, 19.25], [5.21, 5.01, 12.72], [3.86, 4.67, 12.73], [2.9, 5.68, 12.75], [1.54, 5.34, 12.8], [3.47, 3.33, 12.73], [2.12, 2.99, 12.75], [0.57, 6.36, 12.8], [6.75, 1.66, 12.8], [1.15, 3.99, 12.8], [7.34, -0.7, 12.8], [1.73, 1.65, 12.72], [0.37, 1.32, 12.73], [5.78, 2.67, 12.75], [4.43, 2.33, 12.73], [6.36, 0.31, 12.8], [5.01, -0.02, 12.74], [6.95, -2.04, 12.75], [5.6, -2.37, 12.73], [7.54, 4.34, 12.73], [6.18, 4.0, 12.73], [4.05, 0.98, 12.72], [2.69, 0.65, 12.7], [4.63, -1.36, 12.73], [3.28, -1.7, 12.72], [2.31, -0.69, 12.72], [0.95, 7.7, 12.75], [5.22, 5.0, 21.28], [3.96, -1.54, 21.28], [1.44, 7.18, 21.28], [0.18, 0.64, 21.28], [6.48, -1.54, 21.28], [2.7, 0.64, 21.28], [1.44, 2.82, 21.28], [0.18, 5.0, 21.28], [5.22, 0.64, 21.28], [3.96, 2.82, 21.28], [2.7, 5.0, 21.28], [6.48, 2.82, 21.28], [6.48, 4.27, 1.22], [5.22, -2.27, 1.22], [2.71, 6.45, 1.22], [1.45, -0.09, 1.22], [0.19, 2.09, 1.22], [3.96, -0.09, 1.22], [2.7, 2.09, 1.22], [1.45, 4.27, 1.22], [6.48, -0.09, 1.22], [5.22, 2.09, 1.22], [3.96, 4.27, 1.22], [0.19, 6.45, 1.22], [0.19, 7.9, 3.27], [6.48, -3.0, 3.27], [3.97, 5.73, 3.27], [2.71, -0.81, 3.27], [1.45, 1.36, 3.27], [5.22, -0.81, 3.27], [3.96, 1.37, 3.27], [2.7, 3.55, 3.27], [0.19, 3.54, 3.26], [6.48, 1.37, 3.26], [5.22, 3.55, 3.27], [1.45, 5.73, 3.26], [1.45, 7.18, 5.31], [0.18, 0.63, 5.32], [5.22, 5.0, 5.34], [3.97, -1.54, 5.32], [2.7, 0.64, 5.34], [6.48, -1.55, 5.31], [5.22, 0.64, 5.31], [3.95, 2.82, 5.32], [1.44, 2.81, 5.31], [0.18, 5.0, 5.29], [6.47, 2.82, 5.31], [2.71, 5.0, 5.31], [2.72, 6.46, 7.35], [1.44, -0.1, 7.38], [6.48, 4.26, 7.38], [5.24, -2.26, 7.38], [3.98, -0.08, 7.38], [0.19, 2.08, 7.35], [6.48, -0.08, 7.33], [5.21, 2.1, 7.35], [2.69, 2.1, 7.38], [1.45, 4.28, 7.33], [0.19, 6.46, 7.33], [3.95, 4.28, 7.38], [3.98, 5.74, 9.4], [2.72, -0.8, 9.4], [0.19, 7.88, 9.43], [6.48, -3.01, 9.4], [5.25, -0.8, 9.42], [1.44, 1.35, 9.41], [0.19, 3.51, 9.34], [6.45, 1.39, 9.34], [3.95, 1.38, 9.41], [2.68, 3.56, 9.42], [1.48, 5.75, 9.34], [5.2, 3.56, 9.4], [0.18, 5.01, 11.15]], "top_of_the_easiest_route_A": [[5.22, 5.0, 16.0], [4.83, 3.66, 16.0], [2.9, 5.67, 15.99], [2.51, 4.33, 15.99], [3.48, 3.32, 15.99], [3.09, 1.98, 15.99], [0.57, 6.34, 15.98], [0.19, 5.0, 15.98], [1.15, 3.99, 15.98], [0.77, 2.65, 15.99], [1.73, 1.64, 15.99], [1.35, 0.3, 15.99], [5.8, 2.65, 15.99], [5.41, 1.31, 15.99], [6.38, 0.3, 15.98], [6.0, -1.04, 15.99], [6.96, -2.05, 15.99], [6.58, -3.39, 16.0], [7.54, 4.33, 15.99], [7.16, 2.98, 15.99], [4.06, 0.97, 15.99], [3.67, -0.37, 15.99], [4.64, -1.38, 15.99], [4.25, 6.0, 16.0], [2.32, -0.7, 15.99], [1.93, 6.67, 15.99], [3.96, 5.72, 19.25], [2.7, -0.82, 19.25], [0.18, 7.9, 19.25], [6.48, -3.0, 19.25], [5.22, -0.82, 19.25], [1.45, 1.36, 19.25], [0.19, 3.54, 19.26], [6.48, 1.36, 19.26], [3.96, 1.36, 19.25], [2.7, 3.54, 19.25], [1.44, 5.73, 19.26], [5.22, 3.54, 19.25], [5.22, 5.0, 12.76], [3.87, 4.67, 12.76], [2.9, 5.68, 12.75], [1.54, 5.34, 12.71], [3.48, 3.33, 12.8], [2.13, 3.0, 12.79], [0.57, 6.35, 12.72], [6.77, 1.65, 12.71], [1.16, 4.0, 12.72], [7.36, -0.7, 12.72], [1.73, 1.66, 12.84], [0.38, 1.32, 12.81], [5.8, 2.66, 12.74], [4.45, 2.33, 12.79], [6.39, 0.31, 12.72], [5.04, -0.03, 12.79], [6.97, -2.04, 12.76], [5.61, -2.38, 12.77], [7.54, 4.33, 12.79], [6.19, 4.0, 12.76], [4.07, 0.98, 12.82], [2.7, 0.65, 12.94], [4.65, -1.37, 12.8], [3.29, -1.71, 12.8], [2.32, -0.7, 12.82], [0.96, 7.68, 12.78], [5.22, 5.0, 21.27], [3.96, -1.55, 21.27], [1.45, 7.18, 21.28], [0.19, 0.64, 21.27], [6.48, -1.55, 21.28], [2.7, 0.63, 21.27], [1.45, 2.81, 21.28], [0.19, 5.0, 21.28], [5.22, 0.64, 21.28], [3.96, 2.81, 21.27], [2.7, 4.99, 21.28], [6.48, 2.82, 21.28], [6.49, 4.27, 1.21], [5.23, -2.27, 1.21], [2.71, 6.44, 1.22], [1.45, -0.09, 1.21], [0.19, 2.09, 1.22], [3.97, -0.09, 1.21], [2.71, 2.09, 1.21], [1.45, 4.27, 1.22], [6.49, -0.09, 1.22], [5.23, 2.09, 1.22], [3.97, 4.27, 1.21], [0.2, 6.45, 1.22], [0.2, 7.9, 3.26], [6.48, -3.0, 3.26], [3.97, 5.71, 3.26], [2.71, -0.82, 3.25], [1.45, 1.36, 3.25], [5.23, -0.82, 3.26], [3.97, 1.36, 3.25], [2.71, 3.54, 3.26], [0.19, 3.54, 3.26], [6.49, 1.36, 3.26], [5.23, 3.54, 3.26], [1.45, 5.71, 3.26], [1.46, 7.16, 5.29], [0.19, 0.64, 5.3], [5.23, 4.99, 5.33], [3.97, -1.56, 5.29], [2.71, 0.63, 5.28], [6.48, -1.54, 5.31], [5.24, 0.64, 5.29], [3.98, 2.81, 5.29], [1.45, 2.81, 5.3], [0.2, 4.99, 5.33], [6.5, 2.82, 5.31], [2.71, 4.97, 5.31], [2.72, 6.41, 7.32], [1.46, -0.09, 7.3], [6.51, 4.28, 7.37], [5.22, -2.27, 7.37], [3.98, -0.1, 7.3], [0.19, 2.1, 7.34], [6.48, -0.09, 7.37], [5.26, 2.1, 7.32], [2.72, 2.09, 7.3], [1.46, 4.25, 7.37], [0.22, 6.45, 7.37], [3.98, 4.25, 7.37], [3.98, 5.69, 9.39], [2.72, -0.89, 9.27], [0.23, 7.92, 9.41], [6.48, -2.98, 9.4], [5.2, -0.8, 9.42], [1.44, 1.37, 9.32], [0.18, 3.54, 9.4], [6.52, 1.37, 9.4], [4.03, 1.39, 9.27], [2.72, 3.5, 9.41], [1.46, 5.69, 9.4], [5.27, 3.55, 9.39], [2.81, 0.57, 11.03]]}, "notes_on_the_results": {"doubts": ["For Ni in place of Cu, with one Cu vacancy, at the interface: in RPBE+D4, the program warns that its dispersion energy at its highest point along [-101] may not compare with other structures'.", "For Ni in place of Cu, with one Cu vacancy, at the interface: in RPBE+D4, the program warns that its dispersion energy at its highest point along [1-21] may not compare with other structures'.", "For Ni as an interstitial, or on a site beside an interstitial Cu atom, at the interface: in RPBE+D4, the point that the search took for its top along [-101] lies under its lowest form or another point of that route, so no barrier is given, nor any value that this route might decide.", "For Ni as an interstitial, or on a site beside an interstitial Cu atom, at the interface: in RPBE+D4, the program warns that its dispersion energy at its highest point along [-101] may not compare with other structures'.", "For Ni as an interstitial, or on a site beside an interstitial Cu atom, at the interface: in RPBE+D4, the point that the search took for its top along [1-21] lies under its lowest form or another point of that route, so no barrier is given, nor any value that this route might decide.", "For Ni as an interstitial, or on a site beside an interstitial Cu atom, at the interface: in RPBE+D4, the program warns that its dispersion energy at its highest point along [1-21] may not compare with other structures'.", "For Ni in place of Cu, with one Cu vacancy, in the perfect crystal: in RPBE+D4, the program warns that its dispersion energy at its highest point in any direction may not compare with other structures'."]}, "run_times": ["r²SCAN+rVV10 stresses of the perfect crystal, for its lattice, in the DFT code (1 atoms): 5 s on 16 vCPUs (AMD EPYC).", "search for forms and paths on the learned potential PET-MAD, 22 runs (107 to 137 atoms): 2 to 3,732 s each on 8 vCPUs (AMD EPYC, Intel Xeon).", "search for forms and paths on the learned potential PET-MAD, 2 runs (135 to 137 atoms): 1,240 to 2,756 s each on 16 vCPUs (Intel Xeon).", "force constants on the learned potential PET-MAD, from which DFT's optimiser starts, 26 runs (135 to 137 atoms): 43 to 352 s each on 8 vCPUs (AMD EPYC, Intel Xeon).", "r²SCAN+rVV10 relaxations of forms, paths and saddles in the DFT code, 31 runs (135 to 137 atoms): 14 to 252 s each on one H100.", "r²SCAN+rVV10 single point, with a search for lower electronic states, in the DFT code, 22 runs (107 to 137 atoms): 28 to 40 s each on one H100.", "rev-vdW-DF2 stresses of the perfect crystal, for its lattice, in the DFT code (1 atoms): 6 s on 16 vCPUs (AMD EPYC).", "rev-vdW-DF2 single point, with a search for lower electronic states, in the DFT code, 13 runs (107 to 137 atoms): 23 to 27 s each on one H100.", "RPBE+D4 stresses of the perfect crystal, for its lattice, in the DFT code (1 atoms): 6 s on 16 vCPUs (AMD EPYC).", "RPBE+D4 single point, with a search for lower electronic states, in the DFT code, 13 runs (107 to 137 atoms): 21 to 31 s each on one H100.", "rev-vdW-DF2 single point, with a search for lower electronic states, in the DFT code (136 atoms): 27 s on one H200.", "RPBE+D4 single point, with a search for lower electronic states, in the DFT code (136 atoms): 23 s on one H200.", "r²SCAN+rVV10 relaxations of forms, paths and saddles in the DFT code, 8 runs (107 to 108 atoms): 522 to 1,235 s each on 8 vCPUs (AMD EPYC 9755).", "rev-vdW-DF2 single point, with a search for lower electronic states, in the DFT code (108 atoms): 473 s on 8 vCPUs (AMD EPYC).", "RPBE+D4 single point, with a search for lower electronic states, in the DFT code (108 atoms): 356 s on 8 vCPUs (AMD EPYC)."]}